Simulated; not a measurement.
{"formula": "Ti3RhGe2", "space_group": "Immm", "property": "optical response and colour of a metal", "method": {"name": "r²SCAN", "program": "dft", "known_error": "In our tests on 21 metals, its reflectance near 633 nm missed the measured one by 4 percentage points in the median, but by 19 to 28 in copper, TiN and AuAl₂, and in an earlier test by 38 in VN."}, "notes": ["The spectrum is that of independent particles, without local fields or spin–orbit coupling. The free electrons' damping isn't calculated, but taken as 0.1 eV. The transitions between bands are smeared by 0.1 eV, and their lifetimes, which would smooth peaks and dips, are left out.", "A reflectance is a flat surface's at normal incidence, and the colour is that of its mirror reflection in daylight. They and ε are means over polarisations. The film is free-standing and has that mean ε, and the sunlight is AM1.5G. The sphere is far smaller than the wavelength, and a value for a range is a mean over photon energy.", "The lowest plasmon is taken as the first energy at which ε₁ rises through zero with an ε₂ under 2, or under 5 if that zero is sharp. The strongest peak of energy loss can lie far higher. Over 8 eV ε₁ often grazes zero, so the plasmon can be many eV wide, and another zero could have counted. Its energy hasn't been tested against measurement."], "values": {"unscreened_plasma_energy_of_free_electrons_eV": 3.3, "least_unscreened_plasma_energy_over_polarisations_eV": 2.64, "polarisation_of_plasmon_and_onset": "along a", "lowest_plasmon_eV": 18.4, "interband_onset_eV": null, "reflectance_percent": {"450 nm": 48, "550 nm": 50, "633 nm": 56, "650 nm": 56}, "permittivity_at_633_nm": {"ε1": -1.2, "ε2": 23}, "interband_ε2": {"0.5 eV": 53, "0.75 eV": 40, "1 eV": 32, "1.25 eV": 28, "1.5 eV": 26, "2 eV": 21, "3 eV": 12, "5 eV": 12}, "plasmonic_quality_−ε1/ε2_at_633_nm": 0.05, "colour_CIELAB": {"L*": 77, "a*": 3, "b*": 4, "C*": 5}, "sunlight_absorbed_by_an_opaque_piece_percent": 45, "daylight_through_a_10_nm_film_percent": 26, "width_of_hyperbolic_range_eV": 0.0, "absorption_of_a_small_sphere_in_water_um2_per_um3": {"400 to 700 nm": 15, "700 to 1350 nm": 4.9}, "mean_interband_ε2_from_800_to_2500_nm": 34}, "structure": {"cell": {"a": 3.53, "b": 3.86, "c": 13.81}, "sites": [["Ti", "2a", 0, 0, 0], ["Ti", "4j", 0.5, 0, 0.1734], ["Rh", "2c", 0.5, 0.5, 0], ["Ge", "4j", 0.5, 0, 0.3618]], "relaxed_in": "r²SCAN", "starting_structure": "a calculated one from the Alexandria database"}, "ground_state": {"method": "r²SCAN", "program": "dft", "energy_above_hull_meV_per_atom": 36, "magnetic_order": "none"}, "notes_on_the_results": {"notes": ["The free electrons' plasma energy is 3.30 eV (4.0 along a, 3.1 along b and 2.6 along c). The plasmon is given for light polarised along a, where the crystal conducts best. That polarisation's ε₁ first rises through zero at 1.05 eV, but with an ε₂ of 28 that is too damped to count as a plasmon. The lowest zero that is sharp, or has little loss, is the plasmon at 18.40 eV.", "Up to 8 eV, the mean ε₂ of the transitions between bands has a local peak of 14 at 4.7 eV. For light polarised along a, the ε₂ of the transitions between bands is already over 1 at 0.3 eV, the lowest energy that is looked at, so no onset is given. A clear window, in which it stays under 1 just above the plasmon, is looked for only where the plasmon lies under 5 eV.", "At 633 nm, by axis, ε is −0.26 + 23i along a, −3.4 + 28i along b and 0.21 + 18i along c. Depending on the polarisation, it reflects 56% along a, 61% along b and 52% along c, a contrast of 10 points by the unrounded values.", "The absorption of a small sphere of it in water has no strong, clear peak between 0.5 and 5 eV, but rises to 43 μm² per μm³ by 5 eV. The sphere's plasmon needs ε₁ near −3.5 and a small ε₂.", "From 0.32 eV to 2.36 eV, ε₁ is negative for one polarisation and positive for another, and that is the widest of several such stretches. But to count as hyperbolic it has to be larger in size than ε₂ in both, and no such range is 0.05 eV wide. Within that stretch it comes nearest at 0.81 eV, where ε is −9.3 + 36i along a, 7.9 + 31i along b and 3.2 + 59i along c."]}, "run_times": {"this_property": ["r²SCAN single point with independent-particle optics (6 atoms, 720 k-points, 180-point k-mesh for the optics, 92 bands, k·p interpolation between the k-points): 80 s on 4 vCPUs (AMD EPYC)."]}}